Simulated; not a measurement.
{"formula": "K3TlLa2O6", "space_group": "C2/m", "property": "refractive index and optical absorption", "method": {"name": "r²SCAN by independent particles, moved to HSE06's gap, without excitons, local fields, phonons or spin–orbit coupling", "program": "dft", "known_error": "In our tests on 54 crystals with direct gaps over 1.2 eV, it missed the refractive index measured below the gap by 3% on average, while Abbe numbers were about a quarter too high, and absorption near the edge was often only half the measured."}, "notes": ["If p, d or f levels of Tl form a band edge, spin–orbit coupling mixes them, which can brighten a weak or forbidden transition, though not one that parity forbids, and can shrink the spread between polarisations. r²SCAN misplaces the f levels of La, so the transitions from or to them are unreliable.", "The onsets share the error of HSE06's gap. In our tests on 150 semiconductors to which it gave 1 to 4 eV, HSE06 missed the measured gap by 0.3 eV on average, and was up to about 1 eV too narrow in ionic ones.", "The remaining notes are on the crystal's structure and ground state.", "The gap in r²SCAN is typically 20 to 30% too narrow, by our tests."], "values": {"refractive_index_at_long_wavelengths": 1.94, "electronic_permittivity": 3.78, "refractive_index_at_589_nm": 2.01, "refractive_index_at_589_nm_by_polarisation": {"perpendicular to the ab plane": 1.91, "along b": 2.05, "along a": 2.05}, "birefringence_at_long_wavelengths": 0.12, "birefringence_at_589_nm": 0.14, "abbe_number": 18, "onset_of_direct_absorption_at_1_per_μm_eV": 3.62, "onset_above_band_gap_eV": 0.39, "onset_of_direct_absorption_at_10_per_μm_eV": 3.87, "direct_absorption_at_589_nm_per_μm": 0, "efficiency_of_an_ideal_solar_cell_0.5_μm_thick_by_direct_absorption_percent": 0.8}, "structure": {"cell": {"a": 6.259, "b": 10.845, "c": 6.576, "beta": 108.31}, "sites": [["K", "2a", 0, 0, 0], ["K", "4g", 0, 0.34, 0], ["Tl", "2d", 0, 0.5, 0.5], ["La", "4h", 0, 0.1672, 0.5], ["O", "4i", 0.2403, 0, 0.6965], ["O", "8j", 0.2285, 0.3373, 0.6987]], "relaxed_in": "r²SCAN", "starting_structure": "a calculated one from the Alexandria database"}, "ground_state": {"method": "r²SCAN", "program": "dft", "energy_above_hull_meV_per_atom": 40, "magnetic_order": "none"}, "notes_on_the_results": {"notes": ["Every transition is moved up by 0.95 eV, which makes the least direct gap 3.35 eV, as in HSE06. The band gap in HSE06 is 3.24 eV, and without phonons nothing is absorbed between the two.", "The transition across r²SCAN's least direct gap, at Γ, is forbidden or nearly so: its Kane energy 2|p|²/m is under 0.01 eV. The first transition at that point whose mean Kane energy is 1 eV or more lies 0.28 eV higher.", "Some polarisation reaches 1 per μm at 3.61 eV, and at 3.82 eV all of them do, a spread of 0.21 eV. The first polarisation lies along a and the last perpendicular to the ab plane, 89° apart.", "Up to 10 eV, the mean ε₂, smoothed by 0.1 eV, has 5 peaks, of which the lowest in energy and the most prominent are 3.0 at 4.2 eV, 2.0 at 4.7 eV, 4.3 at 6.0 eV and 4.2 at 8.3 eV."]}, "run_times": {"this_property": ["HSE06 single point with band energies (12 atoms, 45 k-points, bands at 9 k-points): 21 s on 16 vCPUs (Intel Xeon).", "r²SCAN single point with independent-particle optics (12 atoms, 100 k-points, 116 bands, k·p interpolation between the k-points): 2.8 min on 4 vCPUs (Intel Xeon).", "r²SCAN single point with independent-particle optics (12 atoms, 100 k-points, 1 k-point for the optics, 43 empty bands): 19 s on 4 vCPUs (Intel Xeon).", "Together these used 18 vCPU-minutes."]}}